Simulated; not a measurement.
{"formula": "Sr2U(SeH)Se4", "space_group": "Cmc2_1", "property": "Bader charges", "method": {"name": "r²SCAN+rVV10, with Bader's analysis of the density", "program": "our DFT code", "known_error": "In our tests on over 100 crystals, our DFT code's and VASP's mean charges of an element differed by 0.01 e in the median, and by about 0.3 e at most, in perchlorates, where our DFT code's match a calculation with all the electrons."}, "notes": ["Sites are numbered by element in the order of the structure's list, and are given only where an element's atoms differ by 0.05 e or more.", "A Bader charge is not an oxidation state: in a salt it's usually smaller, and in an alloy it also counts how the atoms share the space.", "Our own script averages the atoms' charges, and gives any maximum of the density on a bond between two like atoms of a non-metal or metalloid to those atoms.", "The values leave out spin–orbit coupling.", "The remaining notes are on the crystal's structure and ground state.", "A partly filled 5f shell has several states in r²SCAN, and a calculation can end in one that is up to 0.1 eV per atom above the lowest, with another gap and another ranking of the magnetic orders.", "The ground state's moments on uranium are the spins alone, without the orbital moments that spin–orbit coupling brings. The real moments on uranium, and their order, may be quite different, or they may vanish.", "r²SCAN puts the filled 5f levels of uranium too high and the empty ones too low, so the real gap may be much wider than r²SCAN's.", "With spin–orbit coupling a gap in r²SCAN+rVV10 is usually too narrow, so it needn't be nearer the real one than the gap without.", "r²SCAN+rVV10 can choose the wrong magnetic order, or give one to a crystal that really has none."], "caution": "The crystal's structure or ground state is in some doubt; see the notes after the results.", "structure": {"cell": {"a": 4.248, "b": 17.726, "c": 12.424}, "sites": [["Sr", "4a", 0, 0.1089, 0], ["Sr", "4a", 0, 0.1247, 0.3635], ["U", "4a", 0, 0.1973, 0.6687], ["H", "4a", 0, 0.4737, 0.2941], ["Se", "4a", 0, 0.0536, 0.637], ["Se", "4a", 0, 0.2899, 0.0202], ["Se", "4a", 0, 0.3059, 0.3172], ["Se", "4a", 0, 0.353, 0.6779], ["Se", "4a", 0, 0.4982, 0.9061]], "relaxed_in": "r²SCAN+rVV10", "starting_structure": "a calculated one from the Alexandria database"}, "values": {"mean_charges_e": {"Sr": 1.52, "U": 1.97, "H": -0.04, "Se": -1.0}, "charges_of_unlike_sites_e": {"Se1": -0.88, "Se2": -1.1, "Se3": -1.09, "Se4": -1.2, "Se5": -0.72}, "mean_basin_volumes_Å3": {"Sr": 19.3, "U": 19.9, "H": 6.2, "Se": 33.8}}, "ground_state": {"method": "r²SCAN+rVV10", "program": "our DFT code", "energy_above_hull_meV_per_atom": 42, "magnetic_order": "antiferromagnetic"}, "notes_on_the_results": {"notes": ["The remaining notes are on the crystal's structure and ground state.", "The ground state's band edges weren't searched for again with spin–orbit coupling, so its gap with that may be too wide."]}, "run_times": {"this_property": ["Our DFT code, r²SCAN+rVV10 single point with Bader charges (36 atoms, 72 k-points, spin-polarised): 6.4 min on 16 vCPUs (Intel Xeon)."]}}